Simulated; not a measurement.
{"formula": "VPO4", "space_group": "Pnma", "property": "electric field gradients and quadrupole couplings", "method": {"name": "r²SCAN+U (U = 1 eV on V)", "program": "dft", "known_error": "In our tests on 74 crystals, none a known magnet or with a U, 83 quadrupole couplings lay typically 10% from the measured ones, but small ones can be far off, and in four salts with nearly degenerate d orbitals Fe's Mössbauer splittings were mostly 1.6 to 3 times too large."}, "notes": ["The gradients are for atoms at rest. Vzz is the tensor's principal value of largest size. A coupling is the size of eQVzz/h, for the isotope's tabulated quadrupole moment Q (Stone, IAEA, INDC(NDS)-0833, 2021). A site's number counts its element's sites in the structure's order.", "The gradients are those of the magnetic state, whose order, uneven filling of the orbitals or slight distortion can give a site a gradient or an asymmetry that the structure's symmetry forbids. Where it makes a site's atoms differ, the largest is given. An NQR line leaves out the hyperfine field of that order, which would split it.", "The remaining notes are on the crystal's structure and ground state.", "In our tests on oxides, the gap in r²SCAN with a U missed measured ones by 0.5 eV on average, and was about as often too wide as too narrow.", "r²SCAN+U can choose the wrong magnetic order, or give one to a crystal that really has none."], "caution": "Some of these results are doubtful; see the notes after them.", "values": {"sites": {"V": {"Vzz_1e21_V_per_m2": 5.71, "asymmetry": 0.85, "Vzz_axis": "at 78° to its shortest bond (to O)", "isotope": "51V", "quadrupole_coupling_size_MHz": 7.18, "highest_NQR_line_MHz": 1.42}, "P": {"Vzz_1e21_V_per_m2": 2.11, "asymmetry": 0.79}, "O1": {"Vzz_1e21_V_per_m2": 9.63, "asymmetry": 0.27, "isotope": "17O", "quadrupole_coupling_size_MHz": 5.96, "highest_NQR_line_MHz": 1.76}, "O2": {"Vzz_1e21_V_per_m2": 9.34, "asymmetry": 0.39, "isotope": "17O", "quadrupole_coupling_size_MHz": 5.78, "highest_NQR_line_MHz": 1.69}, "O3": {"Vzz_1e21_V_per_m2": 7.64, "asymmetry": 0.98, "isotope": "17O", "quadrupole_coupling_size_MHz": 4.73, "highest_NQR_line_MHz": 1.26}}}, "structure": {"cell": {"a": 9.925, "b": 5.793, "c": 4.873}, "sites": [["V", "4c", 0.2321, 0.25, 0.0227], ["P", "4c", 0.4041, 0.25, 0.5899], ["O", "4c", 0.0538, 0.25, 0.8552], ["O", "4c", 0.3762, 0.25, 0.2855], ["O", "8d", 0.1692, 0.5451, 0.2396]], "relaxed_in": "r²SCAN+U (U = 1 eV on V)", "starting_structure": "a calculated one from the Alexandria database"}, "ground_state": {"method": "r²SCAN+U", "program": "dft", "energy_above_hull_meV_per_atom": 38, "magnetic_order": "antiferromagnetic"}, "notes_on_the_results": {"notes": ["By Löwdin's projections, V's d orbitals hold 3.17 electrons, and dxy + dx²−y² − (dxz + dyz)/2 − dz² is +0.21, with z along the axis of Vzz. These counts move charge from anions to cations, so they compare only between sites with like neighbours, and to about 0.03 electron. A positive imbalance makes Vzz more positive, but uneven p orbitals, which aren't counted, often outweigh it.", "Where the asymmetry is near 1, Vzz's sign and axis say little.", "The remaining notes are on the crystal's structure and ground state.", "The crystal lies 38 meV per atom above another structure of this formula, a measured one (COD 8103857) in space group Cmcm.", "The electrons with a U may settle in several states, and this is the lowest that a search found in this cell."]}, "run_times": {"this_property": ["r²SCAN+U single point with electric field gradients (24 atoms, 144 k-points, spin-polarised): 21 s on 16 vCPUs (AMD EPYC).", "r²SCAN+U single point (24 atoms, 144 k-points, spin-polarised): 50 s on 16 vCPUs (AMD EPYC).", "Together these used 19 vCPU-minutes."]}}